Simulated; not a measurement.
{"formula": "BaYCuS3", "space_group": "Cmcm", "property": "Bader charges", "method": {"name": "r²SCAN, with Bader's analysis of the density", "program": "our DFT code", "known_error": "In our tests on over 100 crystals, our DFT code's and VASP's mean charges of an element differed by 0.01 e in the median, and by about 0.3 e at most, in perchlorates, where our DFT code's match a calculation with all the electrons."}, "notes": ["A Bader charge is not an oxidation state: in a salt it's usually smaller, and in an alloy it also counts how the atoms share the space.", "Our own script averages the atoms' charges, and gives any maximum of the density on a bond between two like atoms of a non-metal or metalloid to those atoms.", "The remaining notes are on the crystal's structure and ground state.", "r²SCAN puts Cu's and Ag's filled d levels too high, so such a compound's gap is typically 0.6 to 1.1 eV too narrow, and can close."], "structure": {"cell": {"a": 4.012, "b": 13.524, "c": 10.242}, "sites": [["Ba", "4c", 0, 0.256, 0.25], ["Y", "4a", 0, 0, 0], ["Cu", "4c", 0, 0.5321, 0.25], ["S", "4c", 0, 0.9347, 0.25], ["S", "8f", 0, 0.3687, 0.5644]], "relaxed_in": "r²SCAN", "starting_structure": "a calculated one from the Materials Project"}, "values": {"mean_charges_e": {"Ba": 1.49, "Y": 2.01, "Cu": 0.4, "S": -1.3}, "mean_basin_volumes_Å3": {"Ba": 26.0, "Y": 14.1, "Cu": 13.4, "S": 28.5}}, "ground_state": {"method": "r²SCAN", "program": "our DFT code", "energy_above_hull_meV_per_atom": 0, "magnetic_order": "none"}, "run_times": {"this_property": ["Our DFT code, r²SCAN single point with Bader charges (12 atoms, 144 k-points): 10 s on 4 vCPUs (AMD EPYC)."]}}